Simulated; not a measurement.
{"material": "Fm-3m LaH₂(111) on P4/mmm TaRu(101)", "family": "joints between two conductors", "design": {"substrate": "TaRu", "film": "LaH2", "fit": 1}, "method": "One abrupt interface between two stoichiometric slabs in vacuum, at 0 K, with the film strained to the substrate. Indices are on the axes of each space group's standard setting. Each crystal was relaxed beforehand in r²SCAN+rVV10 in VASP. The learned potential PET-MAD ranked its faces and endings, and with D3 chose the arrangement, and but for magnetic metals and some other magnets set the film's thinning and inner displacements and each slab's far face, which DFT holds as they are. r²SCAN+rVV10 in our DFT code (PAW, 480 eV, dipole correction) relaxed up to 6 Å on each side of the interface, and the same atoms of each slab alone, for up to three pairs of endings. The values are those of the pair with the highest work of separation less the cost of its two cuts, which is the potential's less what the bare slabs gain in DFT.", "check_against_measurements": {"summary": "The works were compared with published values for 30 pairs. The 6 pairs of solid elements, whose values rest on estimated surface energies, were 0.27 J/m² off (root mean square), but the 24 of a metal on a carbide, nitride or boride, mostly measured as liquid drops and then raised by 28% (the median by which the solid metals' calculated surface energies exceed their liquids' measured surface tensions), were 1.3 J/m² too high on average, and their differences hardly beat predicting none (1.15 against 1.26 J/m²). The work functions of 41 faces, nearly all of elements, were 0.31 eV off, and 0.11 eV too low on average. Works between other compounds, and the distance, are unchecked. About a fifth of the library was added after this comparison: most of its magnets, ordered alloys and semimetals, every crystal of over 24 atoms, and those with Pr, Nd or a noble gas.", "properties": {"work of separation": {"bar": "missed, with an error in a change of 1.18 J/m², against a bar of 0.45 and 1.44 for predicting no change", "least_change_taken_as_resolved": "1.45 J/m²"}, "contact potential": {"bar": "missed, with an error in a change of 0.41 eV, against a bar of 0.30 and 0.82 for predicting no change", "least_change_taken_as_resolved": "0.45 eV"}}}, "warnings": ["Nothing tests how far the two crystals would react in time, or whether this interface could be grown. Other faces, endings or oxygen contents can give very different values."], "caution": "Some of these results are doubtful; see the notes after them.", "substrate": {"formula": "TaRu", "space_group": "P4/mmm", "lattice_lengths_A": [3.042, 3.042, 3.378], "face": "(101)", "cells_in_the_ending": 1, "outer_planes_before_relaxing": "TaRu, TaRu at 2.3 Å", "on_the_relaxed_bare_face": "each element's outermost atom lies at a depth of 0.0 Å for Ta and 0.2 Å for Ru", "bare_work_function_eV": 4.66}, "film": {"formula": "LaH2", "space_group": "Fm-3m", "lattice_lengths_A": [5.651, 5.651, 5.651], "face": "(111)", "cells_in_the_ending": 1, "outer_planes_before_relaxing": "H, La at 0.8 Å, H at 1.6 Å", "on_the_relaxed_bare_face": "each element's outermost atom lies at a depth of 0.0 Å for H and 0.9 Å for La", "note": "The lattice lengths are the unstrained crystal's, and the bare levels the strained film's.", "bare_work_function_eV": 2.61}, "fit": "8 cells of LaH₂(111) on 8 of TaRu(101), with [12-3] along [1-3-1], in 110.6 Å² and 192 atoms; the film is strained by +3.7% and −3.6% in the plane and +0.1% along its normal", "values": {"work_of_separation_J_per_m2": 2.32, "shortest_distance_across_A": 1.74, "contact_potential_eV": -2.05}, "standard_errors": {}, "definitions": {"work_of_separation_J_per_m2": "The energy to part the interface into two relaxed slabs, with the film still strained.", "shortest_distance_across_A": "The shortest distance between an atom of the substrate and one of the film.", "contact_potential_eV": "The film's work function less the substrate's, on the bare faces that join."}, "search": ["the learned potential PET-MAD, with D3's dispersion, relaxed 32 placings, and has a work of separation of 2.60 J/m² for this one", "TaRu ends, before relaxing and in one cell of its face, in TaRu, TaRu at 2.3 Å", "LaH₂ ends, before relaxing and in one cell of its face, in H, La at 0.8 Å, H at 1.6 Å"], "other_endings": [], "bonding": "shortest distance across 1.74 Å (H–Ru, the film's atom first); contacts within 1.17 times their covalent radii and 0.7 Å of both atoms' shortest: H–Ru 0.9 per nm² at 1.74 Å, H–Ta 3.6 per nm² at 1.94–1.96 Å, La–Ru 8.1 per nm² at 2.89–3.77 Å, La–Ta 3.6 per nm² at 3.10–3.49 Å", "structure": {"cell_A": [[-9.126, -4.546, 0.0], [6.084, -9.092, 0.0], [0.0, 0.0, 38.4]], "symbols": "Ta Ru Ta Ru Ta Ru Ta Ru Ta Ru Ta Ru Ta Ru Ta Ru Ta Ru Ta Ru Ta Ru Ta Ru Ta Ru Ta Ru Ta Ru Ta Ru Ta Ru Ta Ru Ta Ru Ta Ru Ta Ru Ta Ru Ta Ru Ta Ru Ta Ru Ta Ru Ta Ru Ta Ru Ta Ru Ta Ru Ta Ru Ta Ru Ta Ru Ta Ru Ta Ru Ta Ru Ta Ru Ta Ru Ta Ru Ta Ru Ta Ru Ta Ru Ta Ru Ta Ru Ta Ru Ta Ru Ta Ru Ta Ru H La H H La H H La H H La H H La H H La H H La H H La H H La H H La H H La H H La H H La H H La H H La H H La H H La H H La H H La H H La H H La H H La H H La H H La H H La H H La H H La H H La H H La H H La H H La H H La H", "substrate_atoms": 96, "positions_from_the_learned_potential_A": [[0.0, -10.6, 6.86], [-4.56, -3.78, 7.07], [-6.08, -3.78, 9.11], [1.52, -10.6, 9.13], [0.0, -10.65, 11.39], [-4.56, -3.83, 11.39], [-6.13, -3.98, 13.7], [1.51, -10.61, 13.55], [-0.11, -11.21, 15.84], [-4.55, -4.43, 16.05], [-6.02, -4.37, 18.33], [1.41, -11.3, 18.05], [-3.04, -6.05, 6.86], [-1.52, -8.32, 7.07], [-3.04, -8.33, 9.11], [-1.52, -6.05, 9.13], [-3.04, -6.11, 11.39], [-1.52, -8.38, 11.39], [-2.89, -8.47, 13.67], [-1.53, -6.12, 13.5], [-2.84, -6.57, 15.93], [-1.56, -9.01, 16.0], [-3.32, -9.14, 18.05], [-1.5, -6.81, 18.09], [3.04, -10.6, 6.86], [-1.52, -3.78, 7.07], [-3.04, -3.78, 9.11], [-1.52, -1.5, 9.13], [-3.04, -1.56, 11.39], [-1.52, -3.83, 11.39], [-3.23, -3.92, 13.67], [-1.57, -1.66, 13.63], [-3.16, -2.07, 15.97], [-1.57, -4.21, 15.74], [-2.86, -4.54, 18.27], [-1.54, -2.25, 18.08], [0.0, -6.05, 6.86], [1.52, -8.32, 7.07], [0.0, -8.33, 9.11], [1.52, -6.05, 9.13], [0.0, -6.11, 11.39], [1.52, -8.38, 11.39], [0.07, -8.39, 13.84], [1.52, -6.09, 13.49], [0.14, -6.58, 15.9], [1.46, -8.98, 16.18], [-0.24, -9.06, 18.33], [1.49, -6.89, 18.45], [0.0, -1.51, 6.86], [1.52, -3.78, 7.07], [0.0, -3.78, 9.11], [-7.61, -6.05, 9.13], [-0.0, -1.56, 11.39], [1.52, -3.83, 11.39], [-0.08, -3.93, 13.59], [-7.62, -6.29, 13.62], [-0.06, -2.0, 15.93], [1.54, -4.08, 15.63], [0.14, -4.59, 17.79], [-7.63, -6.71, 18.04], [-3.04, -10.6, 6.86], [-1.52, -12.87, 7.07], [-3.04, -12.87, 9.11], [-1.52, -10.6, 9.13], [-3.04, -10.65, 11.39], [-7.6, -3.83, 11.39], [-3.01, -13.02, 13.77], [-1.51, -10.69, 13.52], [-3.33, -11.18, 15.9], [-7.63, -4.46, 16.03], [-3.0, -13.57, 18.24], [-1.59, -11.32, 17.95], [3.04, -6.05, 6.86], [4.57, -8.32, 7.07], [3.04, -8.33, 9.11], [-4.56, -10.6, 9.13], [3.04, -6.11, 11.39], [4.56, -8.38, 11.39], [3.09, -8.36, 13.91], [-4.55, -10.64, 13.5], [2.95, -6.51, 16.03], [4.47, -9.01, 16.16], [2.97, -9.1, 18.45], [4.54, -6.92, 18.33], [-6.08, -6.05, 6.86], [-4.56, -8.32, 7.07], [-6.08, -8.33, 9.11], [-4.56, -6.05, 9.13], [-6.08, -6.11, 11.39], [-4.56, -8.38, 11.39], [-6.05, -8.49, 13.57], [-4.54, -6.29, 13.65], [-6.04, -6.51, 15.97], [-4.54, -8.65, 15.69], [2.97, -4.53, 18.0], [-4.55, -6.73, 18.07], [-2.91, -9.57, 31.54], [-2.45, -7.29, 30.64], [-4.65, -7.85, 29.91], [-2.47, -7.29, 28.3], [-4.67, -7.85, 27.45], [-3.09, -9.55, 26.63], [-4.67, -7.85, 25.0], [-3.07, -9.56, 24.16], [-2.62, -7.26, 23.37], [-3.02, -9.5, 21.7], [-2.75, -7.2, 20.77], [-4.87, -7.92, 22.02], [-7.85, -4.45, 31.54], [-1.31, -11.27, 30.64], [-3.51, -11.83, 29.91], [-1.33, -11.27, 28.3], [-3.53, -11.83, 27.45], [-8.03, -4.44, 26.63], [-3.52, -11.83, 25.0], [-8.0, -4.42, 24.22], [-1.46, -11.25, 23.42], [-7.91, -4.48, 21.79], [-1.62, -11.3, 20.77], [-3.66, -11.84, 22.18], [2.41, -3.88, 31.54], [-6.25, -6.15, 30.64], [0.68, -2.17, 29.91], [-6.27, -6.15, 28.3], [0.65, -2.17, 27.45], [2.24, -3.87, 26.63], [0.66, -2.17, 25.0], [2.26, -3.89, 24.14], [-6.43, -6.13, 23.41], [2.08, -4.11, 21.67], [-6.47, -6.36, 20.87], [0.47, -2.27, 21.88], [3.55, -7.86, 31.54], [-5.11, -10.13, 30.64], [1.82, -6.15, 29.91], [-5.13, -10.13, 28.3], [1.79, -6.15, 27.45], [3.38, -7.85, 26.63], [1.8, -6.15, 25.0], [3.42, -7.85, 24.23], [-5.29, -10.13, 23.48], [3.31, -7.89, 21.86], [-5.3, -10.23, 20.98], [1.54, -6.26, 20.07], [-1.39, -2.75, 31.54], [-0.92, -0.47, 30.64], [2.96, -10.13, 29.91], [-0.95, -0.47, 28.3], [2.93, -10.13, 27.45], [-1.57, -2.74, 26.63], [2.94, -10.13, 25.0], [-1.54, -2.75, 24.18], [5.0, -9.57, 23.54], [-1.72, -2.76, 21.76], [5.01, -9.56, 21.12], [2.84, -9.71, 20.28], [-0.25, -6.73, 31.54], [0.22, -4.45, 30.64], [-1.99, -5.01, 29.91], [0.2, -4.45, 28.3], [-2.01, -5.01, 27.45], [-0.43, -6.71, 26.63], [-2.0, -5.01, 25.0], [-0.44, -6.69, 24.22], [0.02, -4.46, 23.34], [-0.55, -6.63, 21.77], [-0.12, -4.39, 20.79], [-2.51, -4.77, 20.16], [0.89, -10.7, 31.54], [1.36, -8.43, 30.64], [-0.84, -8.99, 29.91], [1.34, -8.43, 28.3], [-0.87, -8.99, 27.45], [0.72, -10.69, 26.63], [-0.86, -8.99, 25.0], [0.72, -10.69, 24.24], [1.19, -8.39, 23.58], [0.54, -10.65, 21.83], [1.12, -8.39, 21.17], [-0.84, -9.09, 20.18], [-4.05, -5.59, 31.54], [-3.59, -3.31, 30.64], [-5.79, -3.88, 29.91], [-3.61, -3.31, 28.3], [-5.81, -3.88, 27.45], [-4.23, -5.58, 26.63], [-5.81, -3.88, 25.0], [-4.22, -5.57, 24.18], [-3.78, -3.29, 23.41], [-4.33, -5.42, 21.76], [-3.89, -3.05, 20.88], [-6.03, -4.09, 20.23]], "relaxed_positions_A": [[0.0, -10.6, 6.86], [-4.56, -3.78, 7.07], [-6.08, -3.78, 9.11], [1.52, -10.6, 9.13], [0.0, -10.65, 11.39], [-4.56, -3.83, 11.39], [-6.08, -3.97, 13.72], [1.55, -10.61, 13.5], [-0.05, -11.2, 15.82], [-4.52, -4.4, 16.04], [-6.03, -4.34, 18.3], [1.46, -11.29, 18.04], [-3.04, -6.05, 6.86], [-1.52, -8.32, 7.07], [-3.04, -8.33, 9.11], [-1.52, -6.05, 9.13], [-3.04, -6.11, 11.39], [-1.52, -8.38, 11.39], [-2.9, -8.49, 13.67], [-1.53, -6.13, 13.49], [-2.88, -6.58, 15.92], [-1.52, -8.98, 15.95], [-3.29, -9.16, 17.99], [-1.52, -6.74, 18.05], [3.04, -10.6, 6.86], [-1.52, -3.78, 7.07], [-3.04, -3.78, 9.11], [-1.52, -1.5, 9.13], [-3.04, -1.56, 11.39], [-1.52, -3.83, 11.39], [-3.15, -3.9, 13.72], [-1.54, -1.54, 13.52], [-3.09, -2.07, 15.92], [-1.53, -4.35, 15.93], [-2.85, -4.47, 18.27], [-1.5, -2.2, 18.09], [0.0, -6.05, 6.86], [1.52, -8.32, 7.07], [0.0, -8.33, 9.11], [1.52, -6.05, 9.13], [0.0, -6.11, 11.39], [1.52, -8.38, 11.39], [0.06, -8.41, 13.82], [1.5, -6.06, 13.48], [0.18, -6.63, 15.88], [1.5, -8.97, 16.15], [-0.23, -9.03, 18.26], [1.51, -6.91, 18.43], [0.0, -1.51, 6.86], [1.52, -3.78, 7.07], [0.0, -3.78, 9.11], [-7.61, -6.05, 9.13], [0.0, -1.56, 11.39], [1.52, -3.83, 11.39], [-0.15, -3.9, 13.64], [-7.62, -6.26, 13.61], [-0.06, -1.99, 15.94], [1.51, -4.07, 15.66], [0.28, -4.61, 17.86], [-7.63, -6.65, 18.06], [-3.04, -10.6, 6.86], [-1.52, -12.87, 7.07], [-3.04, -12.87, 9.11], [-1.52, -10.6, 9.13], [-3.04, -10.65, 11.39], [-7.6, -3.83, 11.39], [-3.03, -12.96, 13.8], [-1.5, -10.7, 13.47], [-3.28, -11.15, 15.9], [-7.62, -4.43, 16.02], [-3.01, -13.54, 18.25], [-1.55, -11.31, 17.94], [3.04, -6.05, 6.86], [4.57, -8.32, 7.07], [3.04, -8.33, 9.11], [-4.56, -10.6, 9.13], [3.04, -6.11, 11.39], [4.56, -8.38, 11.39], [3.05, -8.34, 13.95], [-4.56, -10.63, 13.48], [3.0, -6.51, 16.05], [4.51, -8.98, 16.15], [2.97, -9.08, 18.41], [4.58, -6.89, 18.36], [-6.08, -6.05, 6.86], [-4.56, -8.32, 7.07], [-6.08, -8.33, 9.11], [-4.56, -6.05, 9.13], [-6.08, -6.11, 11.39], [-4.56, -8.38, 11.39], [-6.08, -8.47, 13.59], [-4.55, -6.27, 13.61], [-6.05, -6.49, 15.98], [-4.56, -8.61, 15.69], [3.08, -4.47, 17.95], [-4.55, -6.64, 18.08], [-2.93, -9.53, 31.56], [-2.47, -7.25, 30.66], [-4.67, -7.82, 29.93], [-2.49, -7.25, 28.32], [-4.7, -7.82, 27.47], [-3.11, -9.52, 26.65], [-4.69, -7.82, 25.02], [-3.09, -9.52, 24.15], [-2.65, -7.23, 23.35], [-3.1, -9.47, 21.62], [-2.82, -7.14, 20.79], [-4.92, -7.88, 22.17], [-7.88, -4.42, 31.56], [-1.33, -11.23, 30.66], [-3.53, -11.79, 29.93], [-1.35, -11.23, 28.32], [-3.56, -11.79, 27.47], [-8.05, -4.4, 26.65], [-3.55, -11.79, 25.02], [-8.03, -4.38, 24.23], [-1.49, -11.22, 23.42], [-7.96, -4.46, 21.77], [-1.64, -11.26, 20.84], [-3.7, -11.79, 22.24], [2.39, -3.85, 31.56], [-6.27, -6.12, 30.66], [0.65, -2.14, 29.93], [-6.29, -6.12, 28.32], [0.63, -2.13, 27.47], [2.21, -3.84, 26.65], [0.63, -2.13, 25.02], [2.22, -3.87, 24.16], [-6.48, -6.1, 23.42], [2.01, -4.08, 21.67], [-6.53, -6.31, 20.94], [0.42, -2.24, 22.05], [3.53, -7.83, 31.56], [-5.13, -10.09, 30.66], [1.79, -6.11, 29.93], [-5.15, -10.09, 28.32], [1.77, -6.11, 27.47], [3.35, -7.81, 26.65], [1.78, -6.11, 25.02], [3.36, -7.82, 24.27], [-5.34, -10.12, 23.49], [3.25, -7.87, 21.89], [-5.39, -10.25, 20.99], [1.43, -6.15, 19.99], [-1.41, -2.71, 31.56], [-0.95, -0.43, 30.66], [2.93, -10.09, 29.93], [-0.97, -0.43, 28.32], [2.91, -10.09, 27.47], [-1.59, -2.7, 26.65], [2.92, -10.09, 25.02], [-1.61, -2.71, 24.23], [4.96, -9.54, 23.59], [-1.8, -2.74, 21.79], [4.92, -9.55, 21.18], [2.78, -9.71, 20.26], [-0.27, -6.69, 31.56], [0.19, -4.41, 30.66], [-2.01, -4.98, 29.93], [0.17, -4.41, 28.32], [-2.04, -4.98, 27.47], [-0.45, -6.68, 26.65], [-2.03, -4.97, 25.02], [-0.48, -6.67, 24.22], [-0.04, -4.43, 23.36], [-0.62, -6.6, 21.77], [-0.23, -4.35, 20.91], [-2.56, -4.73, 20.17], [0.87, -10.67, 31.56], [1.33, -8.39, 30.66], [-0.87, -8.95, 29.93], [1.31, -8.39, 28.32], [-0.89, -8.95, 27.47], [0.69, -10.65, 26.65], [-0.89, -8.95, 25.02], [0.68, -10.65, 24.26], [1.14, -8.36, 23.59], [0.5, -10.58, 21.85], [1.06, -8.34, 21.18], [-0.86, -9.06, 20.12], [-4.08, -5.55, 31.56], [-3.61, -3.28, 30.66], [-5.81, -3.84, 29.93], [-3.63, -3.28, 28.32], [-5.84, -3.84, 27.47], [-4.25, -5.54, 26.65], [-5.83, -3.84, 25.02], [-4.26, -5.53, 24.2], [-3.84, -3.26, 23.44], [-4.38, -5.41, 21.76], [-3.98, -3.05, 20.97], [-6.08, -4.06, 20.22]], "largest_force_eV_per_A": 0.078}, "notes_on_the_results": {"warnings": ["The joined cell has rearranged, moving an atom of H in LaH₂ by 2.1 Å, and another search could end elsewhere."]}, "run_times": ["structure search with the learned potential PET-MAD and D3 (192 atoms): 455 s on 16 vCPUs (AMD EPYC).", "r²SCAN+rVV10 relaxation of a slab in our DFT code, 3 runs (96 to 192 atoms): 46 to 1,385 s each on 16 vCPUs (AMD EPYC).", "r²SCAN+rVV10 single point of a slab in our DFT code (192 atoms): 291 s on 60 vCPUs (Intel Xeon).", "r²SCAN+rVV10 single point of a slab in our DFT code, 2 runs (96 atoms): 79 to 102 s each on 16 vCPUs (AMD EPYC)."]}